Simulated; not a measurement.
{"series": "Scattering at the faces of CuAl2 (θ phase), with half of a further layer, on random sites", "what_changes": "the face", "about": "These values are gathered from the members' own records, and the series may have further members that aren't given here. A pair of members is compared in the methods that have both. The methods disagree on it if two put it in opposite orders, each by more than any stated margin, and it's otherwise too close to tell if one is within that margin. Signs are counted likewise. A percentage is null where the mean size is within the margin. Agreement between methods doesn't show that they're right.", "quantities": [{"quantity": "drift_lost", "methods_and_checks": ["Plane-wave PAW DFT in the DFT code gave the probabilities with which the face reflects each Bloch state at the Fermi level of a half-infinite crystal into each other one. Boltzmann's equation then gave what that costs a current along the face, with the crystal's own band velocities and one mean free path for all states. Nothing is fitted. Structures were relaxed in r²SCAN (with rVV10 under a sheet), in cells about 1 nm wide, but for steps and ordered layers. A learned potential first relaxed any defects and roughness, and annealed or melted any cover that was laid at random, which may have ordered. All methods share those structures. Faces and their endings were chosen by their geometry, and not by their energies. drift_lost is 0 for a face that keeps every electron's velocity along it, and 1 for a diffuse one, and it passes 1 where electrons are turned back. One minus it is the specularity that gives a thick film the same resistivity under Fuchs' boundary condition on this crystal's own Fermi surface. That isn't the one that the free-electron formula would fit, nor the share that keeps its wavevector. The added resistivity times the thickness is for one such face on a film that is much thicker than the mean free path, and doesn't depend on that path. Both are means over the current's directions in the face, unless one is named. A point defect's cross-section is the rise in drift_lost over the flat bare face's, times the area for each defect. The atoms are frozen. Left out are roughness on scales beyond the cell, any conduction by surface states or by a covering layer itself, collisions while an electron lingers at the face, and a thin film's own quantised bands. This method missed its lab check. The main method differed from 14 measured rises in resistivity of thin single-crystal films, of 6 elemental metals, by a factor of 1.8 on average (all too low), with a guessed roughness or cover and the other face diffuse. In the one magnet it was over fourfold too low. It differed from 12 measured effects of covering or roughening a face by a factor of 2.0 on average, and on differences between one metal's covers did hardly better than predicting none. Nearly all of those measurements are from one laboratory. No compound has a firm check. Earlier calculations of scattering at faces missed too. For adsorbates in eight small cells, a cutoff of 570 eV, a thicker slab and a denser self-consistent mesh each moved drift_lost by at most 1.5%, four times the summed k-points by at most 3% (but one bare face's by 7%), and a deeper and finer relaxation by at most 6%. Cells 1.5 times as wide moved it by at most 3% for four rough faces and by +13% for an oxidised one, and raised four lone adsorbates' cross-sections by 0 to 23%. A smearing of 0.2 eV can itself change a face's reflections. Quantum wave packets, in tight-binding models fitted to DFT, were run on wide unrelaxed films 4 to 10 nm thick, with a lifetime of 15 fs. Their rise over the bulk's resistivity was the following multiple of this model's for the same finite film: 1.07 to 1.4 for rough Cu(111) and Cu(100), 1.4 to 1.6 for rough Rh(111), 1.6 to 2.4 for rough Mo(100), 0.8 to 0.9 for flat Cu(111), 1.2 to 1.3 for flat Rh(111), and 1.6 to 1.9 for flat Mo(100). On flat Cu(100) they gave a rise of 2 to 4%, where this model gives under 0.5%."], "members": [{"member": "CuAl2(110), ending in Al that lies 1.35 Å above the next layer, of Al (cut 1)", "note": "A whole layer of the conductor is 4.24 Å thick.", "r²SCAN": 0.907, "PBEsol": 0.901, "LAK": 0.903}, {"member": "CuAl2(100), ending in Al that lies 1.09 Å above the next layer, of Al", "note": "A whole layer of the conductor is 3.0 Å thick. In this cell the flat bare face is reconstructed, with its outermost atoms 0.49 Å rms off the crystal's period. It may differ in another cell or when warm.", "r²SCAN": 0.766, "PBEsol": 0.785, "LAK": 0.769}, {"member": "CuAl2(001), ending in Al", "note": "A whole layer of the conductor is 2.4 Å thick.", "r²SCAN": 0.735, "PBEsol": 0.733, "LAK": 0.738}], "agreement": {"margin": 0.02, "all methods": {"on_each_member's_sign": {"agree": 3, "disagree": 0}, "on_each_pair's_order": {"agree": 3, "disagree": 0}}, "PBEsol against r²SCAN": {"on_each_member's_sign": {"agree": 3, "disagree": 0}, "on_each_pair's_order": {"agree": 3, "disagree": 0}, "mean_difference": 0.00367, "mean_absolute_difference_as_percent_of_the_mean_size": 1.1, "mean_absolute_difference_in_changes_between_members_as_percent_of_their_mean_size": 14.5}, "LAK against r²SCAN": {"on_each_member's_sign": {"agree": 3, "disagree": 0}, "on_each_pair's_order": {"agree": 3, "disagree": 0}, "mean_difference": 0.000667, "mean_absolute_difference_as_percent_of_the_mean_size": 0.4, "mean_absolute_difference_in_changes_between_members_as_percent_of_their_mean_size": 4.1}}}, {"quantity": "one face's added resistivity times the film's thickness, in µΩ cm nm", "methods_and_checks": ["Plane-wave PAW DFT in the DFT code gave the probabilities with which the face reflects each Bloch state at the Fermi level of a half-infinite crystal into each other one. Boltzmann's equation then gave what that costs a current along the face, with the crystal's own band velocities and one mean free path for all states. Nothing is fitted. Structures were relaxed in r²SCAN (with rVV10 under a sheet), in cells about 1 nm wide, but for steps and ordered layers. A learned potential first relaxed any defects and roughness, and annealed or melted any cover that was laid at random, which may have ordered. All methods share those structures. Faces and their endings were chosen by their geometry, and not by their energies. drift_lost is 0 for a face that keeps every electron's velocity along it, and 1 for a diffuse one, and it passes 1 where electrons are turned back. One minus it is the specularity that gives a thick film the same resistivity under Fuchs' boundary condition on this crystal's own Fermi surface. That isn't the one that the free-electron formula would fit, nor the share that keeps its wavevector. The added resistivity times the thickness is for one such face on a film that is much thicker than the mean free path, and doesn't depend on that path. Both are means over the current's directions in the face, unless one is named. A point defect's cross-section is the rise in drift_lost over the flat bare face's, times the area for each defect. The atoms are frozen. Left out are roughness on scales beyond the cell, any conduction by surface states or by a covering layer itself, collisions while an electron lingers at the face, and a thin film's own quantised bands. This method missed its lab check. The main method differed from 14 measured rises in resistivity of thin single-crystal films, of 6 elemental metals, by a factor of 1.8 on average (all too low), with a guessed roughness or cover and the other face diffuse. In the one magnet it was over fourfold too low. It differed from 12 measured effects of covering or roughening a face by a factor of 2.0 on average, and on differences between one metal's covers did hardly better than predicting none. Nearly all of those measurements are from one laboratory. No compound has a firm check. Earlier calculations of scattering at faces missed too. For adsorbates in eight small cells, a cutoff of 570 eV, a thicker slab and a denser self-consistent mesh each moved drift_lost by at most 1.5%, four times the summed k-points by at most 3% (but one bare face's by 7%), and a deeper and finer relaxation by at most 6%. Cells 1.5 times as wide moved it by at most 3% for four rough faces and by +13% for an oxidised one, and raised four lone adsorbates' cross-sections by 0 to 23%. A smearing of 0.2 eV can itself change a face's reflections. Quantum wave packets, in tight-binding models fitted to DFT, were run on wide unrelaxed films 4 to 10 nm thick, with a lifetime of 15 fs. Their rise over the bulk's resistivity was the following multiple of this model's for the same finite film: 1.07 to 1.4 for rough Cu(111) and Cu(100), 1.4 to 1.6 for rough Rh(111), 1.6 to 2.4 for rough Mo(100), 0.8 to 0.9 for flat Cu(111), 1.2 to 1.3 for flat Rh(111), and 1.6 to 1.9 for flat Mo(100). On flat Cu(100) they gave a rise of 2 to 4%, where this model gives under 0.5%."], "members": [{"member": "CuAl2(110), ending in Al that lies 1.35 Å above the next layer, of Al (cut 1)", "note": "A whole layer of the conductor is 4.24 Å thick.", "r²SCAN": 11.88, "PBEsol": 11.24, "LAK": 12.13}, {"member": "CuAl2(100), ending in Al that lies 1.09 Å above the next layer, of Al", "note": "A whole layer of the conductor is 3.0 Å thick. In this cell the flat bare face is reconstructed, with its outermost atoms 0.49 Å rms off the crystal's period. It may differ in another cell or when warm.", "r²SCAN": 11.17, "PBEsol": 11.1, "LAK": 11.44}, {"member": "CuAl2(001), ending in Al", "note": "A whole layer of the conductor is 2.4 Å thick.", "r²SCAN": 14.62, "PBEsol": 13.91, "LAK": 14.92}], "agreement": {"margin": 0.3, "all methods": {"on_each_member's_sign": {"agree": 3, "disagree": 0}, "on_each_pair's_order": {"agree": 2, "disagree": 0, "too_close_to_tell": 1}}, "PBEsol against r²SCAN": {"on_each_member's_sign": {"agree": 3, "disagree": 0}, "on_each_pair's_order": {"agree": 2, "disagree": 0, "too_close_to_tell": 1}, "mean_difference": -0.473, "mean_absolute_difference_as_percent_of_the_mean_size": 3.8, "mean_absolute_difference_in_changes_between_members_as_percent_of_their_mean_size": 18.6}, "LAK against r²SCAN": {"on_each_member's_sign": {"agree": 3, "disagree": 0}, "on_each_pair's_order": {"agree": 3, "disagree": 0}, "mean_difference": 0.273, "mean_absolute_difference_as_percent_of_the_mean_size": 2.2, "mean_absolute_difference_in_changes_between_members_as_percent_of_their_mean_size": 1.4}}}]}